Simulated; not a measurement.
{"formula": "Ag3InGa9", "space_group": "C2/m", "property": "electric field gradients and quadrupole couplings", "method": {"name": "r²SCAN", "program": "dft", "known_error": "In our tests on 74 crystals, 83 quadrupole couplings of various elements lay typically 10% from the measured ones, and within 25% four times in five, though small ones can be far off."}, "notes": ["The gradients are for atoms at rest. Vzz is the tensor's principal value of largest size. A coupling is the size of eQVzz/h, for the isotope's tabulated quadrupole moment Q (Stone, IAEA, INDC(NDS)-0833, 2021). A site's number counts its element's sites in the structure's order.", "Spin–orbit coupling is left out, which can move the gradients at and beside In. In our tests it moved some heavy elements' by next to nothing, and Bi's in Bi₂Se₃ by over half."], "caution": "Some of these results are doubtful; see the notes after them.", "values": {"sites": {"Ag1": {"Vzz_1e21_V_per_m2": 3.49, "asymmetry": 0.91}, "Ag2": {"Vzz_1e21_V_per_m2": -4.72, "asymmetry": 0.52}, "In": {"Vzz_1e21_V_per_m2": 6.58, "asymmetry": 0.86, "isotope": "115In", "quadrupole_coupling_size_MHz": 123, "highest_NQR_line_MHz": 19.2}, "Ga1": {"Vzz_1e21_V_per_m2": -5.14, "asymmetry": 0.11, "Vzz_axis": "at 19° to its shortest bond (to Ag)", "isotope": "69Ga", "quadrupole_coupling_size_MHz": 21.3, "highest_NQR_line_MHz": 10.7}, "Ga2": {"Vzz_1e21_V_per_m2": -3.32, "asymmetry": 0.47, "Vzz_axis": "towards a neighbouring Ga", "isotope": "69Ga", "quadrupole_coupling_size_MHz": 13.7, "highest_NQR_line_MHz": 7.11}, "Ga3": {"Vzz_1e21_V_per_m2": -5.83, "asymmetry": 0.39, "Vzz_axis": "at 17° to its shortest bond (to Ga)", "isotope": "69Ga", "quadrupole_coupling_size_MHz": 24.1, "highest_NQR_line_MHz": 12.3}}}, "structure": {"cell": {"a": 5.337, "b": 15.674, "c": 6.588, "beta": 114.63}, "sites": [["Ag", "2a", 0, 0, 0], ["Ag", "4f", 0.25, 0.25, 0.5], ["In", "2d", 0, 0.5, 0.5], ["Ga", "2b", 0, 0.5, 0], ["Ga", "8j", 0.1218, 0.1161, 0.7239], ["Ga", "8j", 0.1867, 0.3224, 0.8582]], "relaxed_in": "r²SCAN", "starting_structure": "a calculated one from the Alexandria database"}, "ground_state": {"method": "r²SCAN", "program": "dft", "energy_above_hull_meV_per_atom": 166, "magnetic_order": "none"}, "notes_on_the_results": {"notes": ["By Löwdin's projections, Ga1's p orbital along the axis of Vzz holds 0.76 electrons, and the two across it 0.61 each on average; Ga2's p orbital along the axis of Vzz holds 0.73 electrons, and the two across it 0.67 each on average; Ga3's p orbital along the axis of Vzz holds 0.74 electrons, and the two across it 0.57 each on average. These counts move charge from anions to cations, so they compare only between sites with like neighbours, and to about 0.03 electron. In our tests an imbalance of under 0.2 electron followed the gradient poorly.", "At Ag1, Ag2 and In, a coarser mesh of k-points may change the gradient by up to a quarter, or by 0.04 × 10²¹ V/m² where it is small.", "Where the asymmetry is near 1, Vzz's sign and axis say little.", "The remaining notes are on the crystal's structure and ground state.", "Started from a learned potential's guess instead, DFT relaxes the crystal into another form, with space group C2/m and 18.79 Å³ per atom, which is 11 meV per atom lower, and which the energy above the hull doesn't count."]}, "run_times": {"this_property": ["r²SCAN single point with electric field gradients, 2 runs (13 atoms): 34 s (375 k-points) and 59 s (864 k-points) on 16 vCPUs (Intel Xeon).", "r²SCAN single point (13 atoms, 375 k-points): 25 s on 16 vCPUs (Intel Xeon).", "Together these used 31 vCPU-minutes."]}}